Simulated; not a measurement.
{"formula": "C15H12S4", "space_group": "P2_12_12", "property": "band gap under pressure", "method": {"name": "r²SCAN+rVV10, from cells of slightly less and more volume with the shape and atoms relaxed, at 0 K", "program": "dft", "known_error": "In our tests of r²SCAN on nine mostly stiff crystals without moments, the gap's dE/d ln V was on average 1.0 eV from the measured one and its dE/dP 7 meV per GPa, though a soft crystal's error per GPa can be many times that."}, "notes": ["Its molecules, chains or layers are only weakly bound to one another, so the modulus, and any slope per GPa, is rough."], "caution": "Some of these results are doubtful; see the notes after them.", "structure": {"cell": {"a": 11.495, "b": 14.403, "c": 4.105}, "sites": [["C", "2a", 0, 0, 0.1852], ["C", "4c", -0.0002, 0.2819, 0.7471], ["C", "4c", -0.0015, 0.3643, 0.9212], ["C", "4c", 0.1055, 0.1404, 0.5429], ["C", "4c", 0.1025, 0.2297, 0.7181], ["C", "4c", 0.0997, 0.3969, 0.0672], ["C", "4c", 0.2042, 0.2643, 0.8632], ["C", "4c", 0.2028, 0.3472, 0.0343], ["H", "4c", 0.0824, 0.5976, 0.9431], ["H", "4c", 0.0802, 0.7407, 0.632], ["H", "4c", 0.0771, 0.0119, 0.036], ["H", "4c", 0.0987, 0.4604, 0.2091], ["H", "4c", 0.2183, 0.8729, 0.8527], ["H", "4c", 0.2163, 0.7245, 0.1586], ["S", "4c", 0.0316, 0.8966, 0.4123], ["S", "4c", 0.2246, 0.0786, 0.4847]], "relaxed_in": "r²SCAN+rVV10", "starting_structure": "a measured one from the Crystallography Open Database"}, "values": {"gap_slope_with_pressure_meV_per_GPa": -90.1, "gap_slope_with_log_volume_eV": 1.05, "least_direct_gap_slope_with_log_volume_eV": 0.52, "hydrostatic_bulk_modulus_GPa": 11.7}, "ground_state": {"method": "r²SCAN+rVV10", "program": "dft", "energy_above_hull_meV_per_atom": 175, "band_gap_eV": 1.75, "magnetic_order": "none"}, "notes_on_the_results": {"notes": ["With 2% less and more volume (steps of 0.02 in ln V), and the shape and atoms relaxed, the pressure changes by +0.25 and −0.21 GPa, which is a bulk modulus of 11.7 GPa. Each 1% of volume changes a by 0.24%, b by 0.24% and c by 0.52%.", "The r²SCAN+rVV10 gap changes by −21 meV when squeezed and by +21 meV when stretched, so dE/d ln V is 1.05 eV and dE/dP is −90.1 meV per GPa.", "The least direct gap changes by −11 meV when squeezed and by +10 meV when stretched, so its dE/d ln V is 0.52 eV and its dE/dP is −44.4 meV per GPa.", "A slope of under 1 eV in the volume is within the method's error, so even its sign is unsure.", "The remaining notes are on the crystal's structure and ground state.", "Its volume ends 6% smaller than in the measured structure from which it began. The calculation leaves out thermal and zero-point expansion.", "In our tests on crystals of molecules, so narrow a gap in r²SCAN+rVV10 was typically 25 to 40% narrower than HSE06's, which may itself be too narrow."]}, "run_times": {"this_property": ["r²SCAN+rVV10 relaxation in a fixed cell, 8 runs (62 atoms, 56 k-points): from 26 s (4 steps) to 2.6 min (8 steps) on 16 vCPUs, summing to 9.9 min.", "r²SCAN+rVV10 single point with band energies, 3 runs (62 atoms, 12 k-points, bands at 15 k-points): 20 to 22 s each on 16 vCPUs (Intel Xeon), summing to 62 s.", "Together these used 2.9 vCPU-hours."]}}